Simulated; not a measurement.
{"formula": "CdTe", "space_group": "F-43m", "property": "the electronic and static permittivities, Born charges and optical vibrations at Γ", "method": {"name": "the dielectric response, starting from the crystal as relaxed in r²SCAN+D3", "program": "our DFT code", "run_in": "r²SCAN+D3", "as_run": ["Our DFT code calculated the response to a field and the vibrations at Γ by perturbation theory in r²SCAN+D3, for the relaxed crystal. The k-mesh may be coarse for the vibrations. It wasn't refined further, since a small error in their forces would change the static permittivity by under 4%."], "by_quantity": ["birefringence: r²SCAN+D3, of the electrons alone, at long wavelengths; in size", "refractive index: r²SCAN+D3, of the electrons alone, at long wavelengths"], "in_general": "Perturbation theory gives the electronic permittivity and, except in most magnets, the Born charges. Where it can't take the ground state's functional, another stands in. Harmonic vibrations give the ions' part. Against measurements, r²SCAN's electronic permittivity was typically 5% off (HSE06's 2%), at worst 31% high or 66% low, and the top frequency 3%. Across 120 crystals, r²SCAN's static permittivity was typically 4% off below 20, and 21% above. Our DFT code gives the electrons' response and force constants. A repeat uses VASP. Our own scripts take slopes where runs give only forces or Berry phases, impose symmetry and sum rules, find the modes, and apply Gonze and Lee's formulas.", "caveats": ["In our tests r²SCAN's ε∞ was 7% above measurement in GaAs, but 29% in Cu₂O, whose band edge has d states."]}, "caution": "Some of these results are doubtful; see the notes after them.", "structure": {"cell": {"a": 6.521}, "sites": [["Cd", "4a", 0, 0, 0], ["Te", "4c", 0.25, 0.25, 0.25]], "relaxed_in": "r²SCAN+D3", "starting_structure": "a measured one from the Crystallography Open Database"}, "values": {"electronic_permittivity": 7.49, "static_permittivity": 10.5, "refractive_index": 2.736, "birefringence": 0, "lowest_optical_vibration_at_Γ_in_cm⁻¹": 140, "highest_vibration_at_Γ_without_the_longitudinal_shift_in_cm⁻¹": 140, "highest_vibration_at_Γ_with_the_longitudinal_shift_in_cm⁻¹": 166}, "notes_on_the_results": {"notes": ["Our DFT code calculated the response to a field and the vibrations at Γ by perturbation theory in r²SCAN+D3, for the relaxed crystal. The k-mesh may be coarse for the vibrations. It wasn't refined further, since a small error in their forces would change the static permittivity by under 4%.", "Electronic permittivity ε∞, with the ions held: 7.49. Well below the gap and above the vibrations, the mean gives a refractive index of 2.736. In r²SCAN+D3, whose gaps are usually too narrow, the least direct gap is only 1.22 eV, so the index and the figures that follow from it may be too large. In our tests r²SCAN's ε∞ was 7% above measurement in GaAs, but 29% in Cu₂O, whose band edge has d states.", "Born charges in e, as means over directions: Cd +2.22, Te −2.22.", "Static permittivity, with the ions free and the cell held: 10.5. The ions' part comes from the vibration at 140 cm⁻¹, whose kinetic energy is 53% Cd and 47% Te.", "Optical vibrations at Γ, without the longitudinal shift, in cm⁻¹: 140* (×3). Those marked * are infrared-active. With the field that a long polar wave brings, the highest frequency in any direction is 166 cm⁻¹."], "on_the_method": {"caveats": ["In r²SCAN+D3, whose gaps are usually too narrow, the least direct gap is only 1.22 eV, so the index and the figures that follow from it may be too large."]}}, "run_times": {"this_calculation": ["Our DFT code, r²SCAN+D3 DFPT Γ-point phonons, permittivity and Born charges with their ground state (2 atoms, 7×7×7 k-mesh, 10×10×10 non-uniform k-mesh for the field's response in a reduced basis): 57 s on 4 vCPUs (Intel Xeon)."]}}